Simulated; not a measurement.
{"property": "formation energy and charge levels of a defect in a 2D semiconductor or insulator", "host": "monolayer PtSe₂ (1T)", "formula": "PtSe2", "defect": "Mn on a site of Se", "symbol": "Mn_Se", "series": ["Atoms on a site of Se, in monolayer PtSe₂, with what is put in changing", "Monolayers with Mn on the site of an anion, with the host changing"], "method": "Plane-wave PAW DFT in our DFT code, on a free-standing monolayer that repeats only in its plane, with no symmetry and no vibrations. r²SCAN+rVV10 made 69 rough relaxations in a cell of 36 sites at one k-point, from different sites, remade bonds, random moves and net spins, and from the lowest neutral shapes among 120 relaxations in a learned potential. The search had no starts from the learned potential PET-MAD. In 3,051 other cases its starts gave a neutral form over 0.1 eV (4% of a typical gap) below the other first starts' in 1.0%, and such a form of another defect in 2.4%. That test covered only neutral states. r²SCAN+rVV10 relaxed the lowest few at each charge in the main cell of 75 sites at Γ, and HSE06, which has no dispersion here, relaxed the lowest few of those, and each charge's shape at the next. r²SCAN+rVV10 also tried HSE06's lowest. rev-vdW-DF2 relaxed only r²SCAN+rVV10's lowest, or failing that HSE06's. Each of these three functionals has its own lattice, which is held. Forces were brought under 0.025 eV/Å. The charges from −2 to +2 were tried. The screened hybrid is a single point on HSE06's structure. It is r²SCAN with a share of exact exchange that follows the sheet's calculated screening, from 6% at short range to 100% at long range. Spin–orbit coupling is only in the values that name it, which are single points with any moment along the normal. Each listed charge's lowest state in the main cell was tested by our DFT code's search for lower electronic states. A charged cell is corrected to a lone defect by our own form of the dielectric-slab correction (after Komsa and others, Phys. Rev. X 4, 031044), with r²SCAN+rVV10's static polarisabilities and the far atoms' potentials.", "lab_check_and_known_error": "This kind missed its lab check for levels, sites and ionisation energies, and passed it for the type of doping. The levels were measured by tunnelling in Mo and W dichalcogenides on substrates, while these sheets are free, and are themselves uncertain by 0.1 to 0.35 eV. With spin–orbit shifts added, HSE06's one-electron levels missed 21 measured depths by 0.30 eV on average (14% of the gap, against a mark of 10%), mostly by being shallower, and ordered 87% of clearly different pairs rightly. Its charge transition levels missed 12 by 0.29 eV (15%), the screened hybrid's by 0.27 (14%), and both ordered only 55% rightly. HSE06 had the measured type of doping in 24 of 26 cases, and the site, shape or spin in 10 of 14, some of them measured on thicker crystals, and two hosts' ionisation energies missed by 3% on average. Before doubtful measurements were set aside those were 25 of 29, 10 of 15 and, for three hosts, 6%. No formation energy was checked against a measurement. In r²SCAN+rVV10, and mostly in Mo and W dichalcogenides, a cell about twice as large moved formation energies and levels by 0.02 eV on average (under 1% of the mean energy or gap), though a shallow carrier's can move by 0.2. In that functional VASP repeated 49 formation energies to 0.02 eV on average (0.7% of their mean size), and 99 levels to under 0.01 eV (0.3% of the gap). In 59 cases from across this kind, a search with three times the starts found an HSE06 state that was over 0.1 eV lower (4% of a typical gap) at 10 of 195 charges, by up to 0.85 eV, though at none in a Mo or W dichalcogenide.", "definitions": "A defect counts as named while its guests stay near their sites and no other atom leaves its own by most of a bond. Other defects of the same atoms, such as swaps, weren't searched in full. Charge transition levels are thermodynamic, between the lowest shapes and spins found at each charge, and include the weakly screened energy of charging a sheet in vacuum. Of the band gaps, only the screened hybrid's and G₀W₀'s have that energy too, so a level just beyond another method's edge (a negative depth) can be inside a free sheet's gap. The screened hybrid's depths can be a few tenths of an eV too large, as its gap is mostly wider than G₀W₀'s and lacks spin–orbit coupling. A substrate or a dielectric would narrow the gap, and make donors and acceptors shallower. A carrier spreads over the cell if its mean weight on the outer half of the atoms is over 60% of that on all. A charge that is only such a carrier isn't counted, and a method that doesn't hold a charge has no value for its levels. A defect that is positive at mid-gap acts as a donor, and one that is negative as an acceptor, while a neutral one may still be a deep trap. There two charges are given where a level lies within 0.1 eV, and a neutral defect's spread carrier counts as given up. The screening length is 2π times the in-plane polarisability. One-electron levels are Kohn–Sham eigenvalues above that method's valence band, aligned by the far atoms with no charge correction. They're among the ten bands on either side of the last filled one, less those that spread over the cell. Without spin or spin–orbit coupling each holds two electrons. HSE06's solid reservoirs have r²SCAN+rVV10's cells, which are scaled to its own minimum unless they hold layers, chains or molecules. In a limit that is rich in one of the host's elements, the monolayer sets the other's, and no further compound is considered. A method in which the monolayer is unstable against its elements has no such limits. Heights count from the bent sheet, and nearest atoms are in Å from the defect's middle, with z along the normal. Moments are Hirshfeld's. A small v is a vacancy.", "notes": ["HSE06 suits metals poorly, so its formation energies that rest on metallic Pt are less sure, though the levels don't rest on that. In HSE06, r²SCAN+rVV10 and rev-vdW-DF2 that metal has a cohesion of about 4.9, 6.1 and 5.9 eV an atom.", "The functionals differ over magnetic metals, and HSE06 suits them least, so formation energies from metallic Mn are less sure, though the levels don't rest on that. In HSE06, r²SCAN+rVV10 and rev-vdW-DF2 that metal has 4.0, 2.8 and 0.5 μB, and a cohesion of 2.3, 3.3 and 4.0 eV an atom.", "Mn_Se(0) has opposed moments in HSE06, which favours them, so it may be a broken-symmetry stand-in for the true spin state. Its largest moment is 4.4 μB there, and 4.1 in r²SCAN+rVV10.", "Mn_Se(0) has its Mn 0.12 Å from the site in r²SCAN+rVV10, from which rev-vdW-DF2 starts, against HSE06's 0.03.", "Mn_Se(-2) fits the model of its charge poorly, so its correction is less sure.", "In r²SCAN+rVV10 the level to the charge +2 lies well inside the valence band, and isn't listed."], "host_values": {"lattice_constants_Å": {"HSE06": [3.692], "r²SCAN+rVV10": [3.684], "rev-vdW-DF2": [3.719]}, "bonds_in_HSE06_Å": {"Pt–Se": [2.5]}, "band_gap_eV": {"HSE06": 1.98, "screened hybrid": 2.47, "r²SCAN+rVV10": 1.57, "rev-vdW-DF2": 1.3, "r²SCAN+rVV10 with spin–orbit coupling": 1.4, "G₀W₀ from r²SCAN, on HSE06's structure": 2.35}, "valence_band_from_the_vacuum_eV": {"HSE06": -6.13, "screened hybrid": -6.44, "r²SCAN+rVV10": -5.95, "rev-vdW-DF2": -5.86, "r²SCAN+rVV10 with spin–orbit coupling": -5.75}, "static_screening_length_in_r²SCAN+rVV10_Å": 45.9, "formation_energy_eV_per_formula_unit": {"HSE06": -1.55, "r²SCAN+rVV10": -1.06, "rev-vdW-DF2": -0.88}}, "formation_energy_when_neutral_eV": {"caution": "Some of these results are doubtful; see the notes after them.", "from α-Mn and solid Se (P3_121)": {"HSE06": 0.82, "r²SCAN+rVV10": 1.08, "rev-vdW-DF2": 1.72}, "on the two limits": "They are lower bounds, since a guest's own compounds with the host's elements may form first, which can raise them by several eV.", "Pt-rich, with Mn from α-Mn": {"HSE06": 0.05, "r²SCAN+rVV10": 0.55, "rev-vdW-DF2": 1.28}, "Se-rich, with Mn from α-Mn": {"HSE06": 0.82, "r²SCAN+rVV10": 1.08, "rev-vdW-DF2": 1.72}, "notes_on_the_results": {"caution": ["The defect overlaps its images, so this value depends on the cell's size. In r²SCAN+rVV10 it moves by +0.20 eV from Γ to the zone's boundary."]}}, "charge_with_the_Fermi_level_at_mid_gap": {"HSE06": "0", "screened hybrid": "0", "r²SCAN+rVV10": "0", "rev-vdW-DF2": "0"}, "charges_stable_within_the_gap": {"HSE06": [0, -1], "screened hybrid": [1, 0, -1]}, "charge_transition_levels": [{"transition": "(+1/0)", "from_the_vacuum_eV": {"HSE06": -6.14, "screened hybrid": -6.22, "r²SCAN+rVV10": -6.14, "rev-vdW-DF2": -6.09}, "above_the_valence_band_eV": {"HSE06": -0.01, "screened hybrid": 0.23, "r²SCAN+rVV10": -0.19, "rev-vdW-DF2": -0.22}, "below_the_conduction_band_eV": {"HSE06": 1.98, "screened hybrid": 2.25, "r²SCAN+rVV10": 1.76, "rev-vdW-DF2": 1.53}}, {"transition": "(0/-1)", "from_the_vacuum_eV": {"HSE06": -4.52, "screened hybrid": -4.47, "r²SCAN+rVV10": -4.39, "rev-vdW-DF2": -4.39, "r²SCAN+rVV10 with spin–orbit coupling": -4.4}, "above_the_valence_band_eV": {"HSE06": 1.61, "screened hybrid": 1.97, "r²SCAN+rVV10": 1.56, "rev-vdW-DF2": 1.47, "r²SCAN+rVV10 with spin–orbit coupling": 1.35}, "below_the_conduction_band_eV": {"HSE06": 0.37, "screened hybrid": 0.5, "r²SCAN+rVV10": 0.02, "rev-vdW-DF2": -0.16, "r²SCAN+rVV10 with spin–orbit coupling": 0.05}}, {"transition": "(-1/-2)", "from_the_vacuum_eV": {"HSE06": -3.87, "screened hybrid": -3.78, "r²SCAN+rVV10": -3.68, "rev-vdW-DF2": -3.67, "r²SCAN+rVV10 with spin–orbit coupling": -3.63}, "above_the_valence_band_eV": {"HSE06": 2.27, "screened hybrid": 2.67, "r²SCAN+rVV10": 2.27, "rev-vdW-DF2": 2.19, "r²SCAN+rVV10 with spin–orbit coupling": 2.13}, "below_the_conduction_band_eV": {"HSE06": -0.29, "screened hybrid": -0.19, "r²SCAN+rVV10": -0.7, "rev-vdW-DF2": -0.88, "r²SCAN+rVV10 with spin–orbit coupling": -0.73}}], "agreement_of_the_methods": "HSE06, r²SCAN+rVV10 and rev-vdW-DF2 agree on the sign of the formation energy from the elements, and span 0.90 eV, or 52% of the largest. HSE06, screened hybrid, r²SCAN+rVV10 and rev-vdW-DF2 agree on its charge at mid-gap. From the vacuum, the 4 functionals' (+1/0) levels span 0.13 eV, or 7% of HSE06's gap. From the vacuum, the 4 functionals' (0/-1) levels span 0.13 eV, or 7% of HSE06's gap. From the vacuum, the 4 functionals' (-1/-2) levels span 0.20 eV, or 10% of HSE06's gap.", "states": [{"charge": 1, "method": "HSE06", "net_spin_μB": 4, "structure": "One Mn lies 0.10 Å outwards and 0.13 Å sideways from a site of Se, with 3 Pt at 2.52 (×2) and 2.67 Å.", "largest_moments_μB": ["Mn 4.55", "Se -0.29", "Se -0.28", "Se 0.15", "Pt -0.07", "Pt -0.07"], "Bader_charges_e": ["Mn +1.02"], "one_electron_levels_in_the_gap_eV": {"HSE06": ["1.19: up, empty, 56% on Se, 34% on Pt, 10% on Mn", "1.43: up, empty, 58% on Se, 32% on Pt, 9% on Mn", "1.97: up, empty, 54% on Se, 36% on Pt, 10% on Mn", "0.62: down, empty, 60% on Se, 26% on Pt, 14% on Mn"]}, "charge_correction_eV": 0.78, "nearest_atoms": ["Mn 0.00 0.00 1.39", "Pt -1.97 1.14 -0.01", "Pt -0.13 -2.08 -0.02", "Pt 1.74 1.15 -0.02", "Se 1.70 -0.98 -1.29", "Se -0.12 2.19 -1.31", "Se -1.95 -0.99 -1.31", "Se 1.71 -3.12 1.30", "Se 3.56 0.08 1.30", "Se -1.93 3.24 1.32", "Se -3.77 0.05 1.32", "Se 1.74 3.26 1.30", "Se -1.95 -3.13 1.30"], "next_states_found": [{"higher_by_eV": {"HSE06": 0.12}, "net_spin_μB": 2, "structure": "One Mn lies 0.06 Å inwards from a site of Se, with 3 Pt at 2.51 Å. Its moments are opposed (a broken-symmetry state), so this isn't a true gap between multiplets."}]}, {"charge": 0, "method": "HSE06", "net_spin_μB": 3, "structure": "One Mn lies on a site of Se, with 3 Pt at 2.51 Å.", "largest_moments_μB": ["Mn 4.40", "Se -0.28", "Se -0.28", "Se -0.28", "Pt -0.10", "Pt -0.10", "Pt -0.10"], "Bader_charges_e": ["Mn +0.99"], "one_electron_levels_in_the_gap_eV": {"HSE06": ["0.10: up, filled, 73% on Se, 16% on Pt, 11% on Mn", "1.53 (×2): up, empty, 57% on Se, 33% on Pt, 10% on Mn", "0.13 (×2): down, filled, 74% on Se, 18% on Pt, 8% on Mn"], "r²SCAN+rVV10 with spin–orbit coupling": ["1.01: empty", "1.18: empty"]}, "nearest_atoms": ["Mn 0.00 0.00 1.25", "Pt -1.87 1.08 -0.04", "Pt 1.87 1.08 -0.04", "Pt 0.00 -2.16 -0.04", "Se 0.00 2.11 -1.30", "Se 1.83 -1.06 -1.30", "Se -1.83 -1.06 -1.30", "Se -1.85 3.18 1.28", "Se 1.85 3.18 1.28", "Se 1.83 -3.19 1.28", "Se 3.68 0.01 1.28", "Se -1.83 -3.19 1.28", "Se -3.68 0.01 1.28"], "next_states_found": [{"higher_by_eV": {"HSE06": 0.57}, "net_spin_μB": 5, "structure": "One Mn lies on a site of Se, with 3 Pt at 2.52 (×2) and 2.57 Å."}]}, {"charge": -1, "method": "HSE06", "net_spin_μB": 4, "structure": "One Mn lies 0.07 Å inwards from a site of Se, with 3 Pt at 2.48 and 2.52 (×2) Å.", "largest_moments_μB": ["Mn 4.51", "Se -0.22", "Se -0.22", "Pt 0.09", "Pt -0.07", "Pt -0.07"], "Bader_charges_e": ["Mn +1.01"], "one_electron_levels_in_the_gap_eV": {"HSE06": ["0.15: up, filled, 74% on Se, 17% on Pt, 9% on Mn", "1.00: up, filled, 63% on Se, 29% on Pt, 9% on Mn", "1.51: up, empty, 56% on Se, 34% on Pt, 10% on Mn", "0.00: down, filled, 82% on Se, 14% on Pt", "0.26: down, filled, 71% on Se, 21% on Pt, 8% on Mn", "0.51: down, filled, 72% on Se, 21% on Pt, 7% on Mn"], "r²SCAN+rVV10 with spin–orbit coupling": ["0.16: filled", "0.33: filled", "0.91: filled", "1.16: empty"]}, "charge_correction_eV": 0.69, "nearest_atoms": ["Mn 0.00 0.00 1.21", "Pt 0.00 -2.16 -0.02", "Pt -1.87 1.15 -0.02", "Pt 1.87 1.15 -0.02", "Se -1.81 -1.00 -1.26", "Se 1.81 -1.00 -1.26", "Se 0.00 2.17 -1.28", "Se 3.67 0.05 1.29", "Se -3.67 0.05 1.29", "Se 1.83 -3.20 1.25", "Se -1.83 -3.20 1.25", "Se 1.85 3.25 1.28", "Se -1.85 3.25 1.28"], "next_states_found": [{"higher_by_eV": {"HSE06": 0.48}, "net_spin_μB": 6, "structure": "One Mn lies 0.08 Å sideways from a site of Se, with 3 Pt at 2.50 (×2) and 2.61 Å."}]}, {"charge": -2, "method": "HSE06", "net_spin_μB": 5, "structure": "One Mn lies 0.08 Å inwards from a site of Se, with 3 Pt at 2.51 Å.", "largest_moments_μB": ["Mn 4.61", "Pt 0.08", "Pt 0.08", "Pt 0.08"], "Bader_charges_e": ["Mn +1.03"], "one_electron_levels_in_the_gap_eV": {"HSE06": ["0.19: up, filled, 76% on Se, 17% on Pt, 7% on Mn", "0.96 (×2): up, filled, 63% on Se, 29% on Pt, 8% on Mn", "0.26: down, filled, 77% on Se, 18% on Pt, 5% on Mn", "0.58 (×2): down, filled, 72% on Se, 22% on Pt, 7% on Mn"], "r²SCAN+rVV10 with spin–orbit coupling": ["0.11: filled", "0.17: filled", "0.39: filled", "0.47: filled", "0.89: filled", "1.03: filled"]}, "charge_correction_eV": 2.88, "nearest_atoms": ["Mn 0.00 0.00 1.21", "Pt 0.00 -2.19 -0.01", "Pt -1.90 1.10 -0.01", "Pt 1.90 1.10 -0.01", "Se 1.81 -1.05 -1.25", "Se -1.81 -1.05 -1.25", "Se 0.00 2.10 -1.25", "Se 1.83 -3.22 1.26", "Se -1.84 -3.22 1.26", "Se -1.88 3.20 1.26", "Se 3.71 0.03 1.26", "Se 1.87 3.20 1.26", "Se -3.71 0.03 1.26"]}], "run_times": ["r²SCAN+rVV10 single point in our DFT code (36 atoms): 16 s on 4 vCPUs (AMD EPYC).", "r²SCAN+rVV10 rough relaxations of the search, up to eight in turn, in our DFT code, 17 runs (36 atoms): 60 to 2,193 s each on 4 vCPUs (AMD EPYC 9755).", "relaxations with a learned potential, and not DFT (36 atoms): 5 s on one shared H100.", "r²SCAN+rVV10 single point in our DFT code, 6 runs (75 atoms): 33 to 411 s each on 16 vCPUs (AMD EPYC, AMD EPYC 9755).", "r²SCAN+rVV10 relaxation in our DFT code, 13 runs (75 atoms): 189 to 480 s each on 16 vCPUs (AMD EPYC 9755, Intel Xeon 6975P-C).", "HSE06 single point in our DFT code (75 atoms): 15 s on one H200.", "HSE06 relaxation in our DFT code, 14 runs (75 atoms): 15 to 26 s each on one H100.", "HSE06 search for a lower electronic state in our DFT code, 4 runs (75 atoms): 30 to 45 s each on one H100.", "r²SCAN+rVV10 search for a lower electronic state in our DFT code, 4 runs (75 atoms): 423 to 678 s each on 16 vCPUs (AMD EPYC 9755).", "screened hybrid single point in our DFT code (75 atoms): 23 s on one H200.", "screened hybrid single point with a search for a lower electronic state in our DFT code, 4 runs (75 atoms): 84 to 97 s each on one H100.", "rev-vdW-DF2 single point in our DFT code (75 atoms): 21 s on 16 vCPUs (AMD EPYC).", "rev-vdW-DF2 relaxation with a search for a lower electronic state in our DFT code, 4 runs (75 atoms): 218 to 268 s each on 16 vCPUs (AMD EPYC 9755).", "r²SCAN+rVV10 spin–orbit single point in our DFT code (75 atoms): 12 s on one H100.", "r²SCAN+rVV10 spin–orbit single point with a search for a lower electronic state in our DFT code, 4 runs (75 atoms): 28 to 39 s each on one H100."]}